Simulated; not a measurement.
{"formula": "LaYPd2", "space_group": "Amm2", "property": "relaxed structure and formation energy", "method": {"name": "r²SCAN", "program": "dft", "known_error": "On alloys and other crystals with few anions or none in our tests, it missed measured formation enthalpies by 0.05 eV per atom and volumes by 1.5% on average. Its competing phases and elements may have used any of our builds. Put on one zero, their energies agreed within 0.13 meV per atom in nine of ten, but about one magnetic run in fifty ended in another state."}, "notes": ["A learned potential took the relaxation's first steps, and DFT finished it. No distortion of lower symmetry was looked for, except any that an order of spins or orbitals brings, so the crystal may be unstable against one.", "The hull is built from a list of measured and predicted phases of these elements, in the same method. Most of those were relaxed by a learned potential and then loosely by DFT, which in a few left the potential's cell as it was.", "In our tests the cohesive energies of 22 transition metals missed by 0.4 eV per atom on average, and a compound carries its elements' errors in proportion.", "The states at the Fermi level are averaged over about 0.1 eV.", "A label such as Pd1 counts that element's sites, in the structure's order.", "The formation energy is relative to double hcp La, hcp Y (ferromagnetic in r²SCAN, unlike the real metal; the moments lower that metal by about 40 meV per Y atom) and fcc Pd (ferromagnetic in r²SCAN, unlike the real metal; the moments lower that metal by about 10 meV per Pd atom)."], "caution": "Some of these results are doubtful; see the notes after them.", "values": {"formation_energy_eV_per_atom": -0.872, "energy_above_hull_meV_per_atom": 11, "cohesive_energy_eV_per_atom": 4.93, "band_gap_eV": 0.0, "states_at_fermi_level_per_eV_per_atom": 0.62, "unenhanced_sommerfeld_coefficient_mJ_per_K2_per_mol_of_atoms": 1.46, "density_g_per_cm3": 7.64, "volume_Å3_per_atom": 23.94, "magnetic_order": "none", "dimensions_of_bonding": 3, "is_polar": true, "nearest_neighbours_Å": {"La–Pd": 2.95, "Pd–Pd": 2.97, "Y–Pd": 3.03}, "neighbours": {"La": "7 Pd (1 at 2.95, 4 at 3.07 and 2 at 3.10 Å), 2 Y at 3.73 Å and 2 La at 3.84 Å", "Y": "7 Pd (2 at 3.03, 1 at 3.04 and 4 at 3.05 Å) and 2 La at 3.73 Å", "Pd1": "3 La (1 at 2.95 and 2 at 3.10 Å), 2 Pd at 2.97 Å and 4 Y at 3.05 Å", "Pd2": "2 Pd at 2.97 Å, 3 Y (2 at 3.03 and 1 at 3.04 Å) and 4 La at 3.07 Å"}, "shortest_distances_of_other_pairs_Å": {"Y–Y": 3.84}, "lowest_mixture_of_other_formulas": [{"formula": "LaPd", "space_group": "Cmcm", "share_of_atoms": 0.5, "formation_energy_eV_per_atom": -0.844, "structure_is_from": "the Materials Project"}, {"formula": "YPd", "space_group": "Cmcm", "share_of_atoms": 0.5, "formation_energy_eV_per_atom": -0.921, "structure_is_from": "the Materials Project"}], "energy_above_that_mixture_meV_per_atom": 11}, "structure": {"cell": {"a": 4.64, "b": 3.836, "c": 10.759}, "sites": [["La", "2a", 0, 0, 0], ["Y", "2b", 0.5, 0, 0.2719], ["Pd", "2a", 0, 0, 0.726], ["Pd", "2b", 0.5, 0, 0.5544]], "relaxed_in": "r²SCAN", "before_relaxation": {"source": "a calculated one from the Open Quantum Materials Database", "space_group": "Amm2", "cell": {"a": 4.649, "b": 3.819, "c": 10.815}, "sites": [["La", "2a", 0, 0, 0], ["Y", "2b", 0.5, 0, 0.2733], ["Pd", "2a", 0, 0, 0.7269], ["Pd", "2b", 0.5, 0, 0.5535]]}}, "notes_on_the_results": {"notes": ["Another structure of this formula, one built by analogy with a form of LaThPd₂, in space group P2_1/m, lies 5 meV per atom below the crystal. That structure has a formation energy of −0.877 eV per atom and 23.9 Å³ per atom, and is listed with 8 atoms in its primitive cell. On its own mesh of k-points, that structure's gap is zero in r²SCAN.", "The relaxed crystal is itself among the listed phases, one from OQMD.", "No lower state came from starting with parallel or opposed spins."]}, "run_times": {"relaxation_and_ground_state": ["The learned potential PET-MAD, first guess at the structure, which DFT may not use (4 atoms): 12 s on 4 vCPUs (AMD EPYC).", "r²SCAN single point, 8 runs: from 10 s (4 atoms, 320 k-points, light settings) to 33 s (8 atoms, 160 k-points, spin-polarised, light settings) on 4 vCPUs (AMD EPYC), summing to 2.3 min.", "r²SCAN single point, 2 runs (8 atoms, 192 k-points, spin-polarised, light settings): 11 to 14 s each on 16 vCPUs (AMD EPYC).", "r²SCAN relaxation (4 atoms, 420 k-points, 6 steps): 22 s on 4 vCPUs (AMD EPYC).", "r²SCAN relaxation (4 atoms, 2,240 k-points, 5 steps): 16 s on 16 vCPUs (AMD EPYC).", "r²SCAN single point with band energies (4 atoms, 480 k-points, bands at 369 k-points): 25 s on 4 vCPUs (AMD EPYC).", "Together these used 24 vCPU-minutes."]}}